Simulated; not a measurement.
{"property": "core-level binding energies and their shifts (XPS)", "surface": "bare Cu(111)", "species": "NF3 (nitrogen trifluoride), after a reaction on the surface. It is split into FN (bonded to the surface's Cu) and 2 × F (bonded to the surface's Cu). Within the adsorbate 2 F–N bonds opened.", "structure_from": "r²SCAN+rVV10 in our DFT code relaxed it, after a search with a learned potential. That search was for the whole adsorbate and met this product on the way, so other products may lie lower, and the barrier to it wasn't calculated. In that functional it lies at -4.69 eV from the clean slab and the free adsorbate.", "series": ["Core levels of the products of the adsorption of fluorinating gases on bare Cu(111), changing the gas", "Core levels of the products of the adsorption of the compounds MF3 on bare Cu(111), changing the central atom M", "Core levels of the products of the adsorption of NF3 on the close-packed faces of bare metals, changing the metal", "Core levels of the products of the adsorption of NF3 on the metals, nitrides and oxides that meet in selective deposition, changing the surface"], "slab": "The slab was cut from the bulk crystal, with 4 atomic layers. The lowest 2 are held at the bulk's places. Here its cell has 64 Cu, N and 3 F in all, on 0.88 nm², which makes 1.14 of the added species per nm².", "definition": "A binding energy is the energy that takes one electron out of that atom's core shell, with the other electrons relaxed and the nuclei held, as in the main line of an X-ray photoelectron spectrum (XPS). It counts from the Fermi level. For a shift from a gas, the clean face's work function is added. A shift is this line less the other, so that a positive one is a higher binding energy. Its initial-state part is the change in the depth of the shell's Kohn–Sham level without a hole, and its final-state part is the rest, which is negative where the hole is better screened. Satellites, multiplets and vibrations are left out.", "method": "Plane-wave PAW DFT in VASP 6.6.1, in r²SCAN, RPBE and PBEsol, all on that one structure, with a cutoff of 450 eV, real-space projectors, Gaussian smearing of 0.15 eV, a shifted 4×4 mesh, and the Coulomb kernel cut off across the vacuum. The PAW files are Cu, N_GW and F. Each energy is the difference of two self-consistent total energies, with and without the hole (ΔSCF). The hole is spherical and has no spin, and the rest of the core is frozen. The runs have no spin. The electron goes to the Fermi level. Our own classical correction, for a charge and its mirror image with the calculated dipole, takes out the repulsion of the hole's periodic images. Charges are Bader's, from critic2, and count the hole's own. They're only a rough guide to a shift, since a hole makes its atom's basin swell, and the border between two atoms of one element moves easily. So a species' gain of Bader electrons overstates what the hole draws from the slab, most of all where its atom is bonded to the surface. A bond here is a distance within about 0.4 Å of the sum of two covalent radii.", "scale": "The calculation gives only differences, so each functional is made to match one measured line of each element, which no shift depends on: F 1s at 694.31 eV in HF gas (as given by Beach, 1985); N 1s at 405.52 eV in NH3 gas (as given by Jana and Herbert, 2023); Cu 2p3/2 at 932.7 eV from the Fermi level in copper (as given by the X-Ray Data Booklet).", "known_errors": "Our lab check was on faces of metals, clean and with atoms or small molecules. r²SCAN missed 19 measured shifts of the substrate's own top atoms by 0.07 eV on average, or 20% of their mean size (RPBE by 0.06 eV and PBEsol by 0.06 eV), and by 0.1 at most, and had the right sign in 15 of the 15 of 0.2 eV or more. It missed 34 binding energies by 0.20 eV on average, or 0.05% (RPBE by 0.26 eV and PBEsol by 0.27 eV), and by 0.7 at most. In a change of those from one species or surface to another it missed by 0.29 eV, or 23% of the changes' mean size. That met our own marks. It had no case like this one, with such a species on this sort of substrate, so these values' errors may be larger. On the molecules by which we chose the PAW files, r²SCAN's shifts differed on average from those of all-electron PySCF, whose whole core relaxes, by 0.03 eV for F (3%; 8 molecules; 0.01 eV in the final-state part alone), 0.04 eV for N (1%; 8 molecules; 0.02 eV in the final-state part alone) and 0.09 eV for Cu (16%; 3 molecules; 0.10 eV in the final-state part alone). In tests on Al, Cu or Ru, a line moved by 0.02 eV on average and 0.07 at most with the holes twice as far apart, at the same coverage (6 holes, in PBEsol); by 0.01 eV on average and 0.02 at most with a finer k-mesh (6 holes, in PBEsol); by 0.04 eV on average and 0.14 at most with a cutoff of 600 eV and exact projectors (6 holes, in r²SCAN). At the top of a tall species the holes' distance moved one by 0.11 eV. No thicker slab of a metal was tested. No shift of a surface species from a free molecule was checked against measurements, and such a one also has the error of the face's vacuum level. The lines are for this coverage, and include the field of the species in the other cells. In three PBEsol tests outside metals, a quarter of the coverage moved a line by 0.14 to 0.37 eV, or 14 to 27% of the species' change to the vacuum level. A line also depends on its structure: bonds 0.02 Å shorter moved one molecule's Hf 4f by 0.22 eV.", "substrate": {"about": "Its own lines are of a hole in a supercell of 64 atoms of the bulk crystal, at the slab's calculated lattice. The scales' crystals have lattices of their own, so even a pure metal's line can differ a little from the one that sets its scale.", "binding_energy_eV": {"Cu 2p3/2": {"r²SCAN": 932.8, "RPBE": 932.81, "PBEsol": 932.81}}, "clean_face's_work_function_eV": {"r²SCAN": 4.85, "RPBE": 4.61, "PBEsol": 4.92}, "work_function_with_the_species_in_r²SCAN_eV": 5.6}, "lines": [{"line": "F 1s", "atom": "F1", "which_is": "F, bonded to 3 Cu of the surface", "atoms_like_it_with_itself": 2, "bond_lengths_ang": {"surface Cu": [2.03, 2.06, 2.1]}, "height_over_the_clean_face's_outermost_heavy_atom_ang": 1.4, "binding_energy_eV": {"r²SCAN": 682.98, "RPBE": 683.01, "PBEsol": 683.08}, "shifts": [{"from": "free NF3's F bonded to N", "eV": {"r²SCAN": -6.96, "RPBE": -6.97, "PBEsol": -6.77}, "initial-state_part_in_r²SCAN_eV": -3.04, "final-state_part_in_r²SCAN_eV": -3.92}], "in_r²SCAN": {"bader_charge_without_and_with_the_hole_e": [-0.7, -0.06], "species'_gain_of_bader_electrons_with_the_hole": 0.4, "range_of_the_like_atoms'_initial-state_shifts_from_this_one_eV": [0.0, 0.12], "correction_for_the_hole's_images_already_included_eV": -0.01}}, {"line": "N 1s", "atom": "N2", "which_is": "N in FN, bonded to F, and to 3 Cu of the surface", "atoms_like_it_with_itself": 1, "bond_lengths_ang": {"F": [1.41], "surface Cu": [1.88, 1.88, 1.89]}, "height_over_the_clean_face's_outermost_heavy_atom_ang": 1.2, "binding_energy_eV": {"r²SCAN": 397.9, "RPBE": 397.99, "PBEsol": 398.25}, "shifts": [{"from": "free NF3's N bonded to 3 F", "eV": {"r²SCAN": -11.46, "RPBE": -11.29, "PBEsol": -10.96}, "initial-state_part_in_r²SCAN_eV": -5.54, "final-state_part_in_r²SCAN_eV": -5.92}], "in_r²SCAN": {"bader_charge_without_and_with_the_hole_e": [-0.45, -0.55], "species'_gain_of_bader_electrons_with_the_hole": 0.97, "correction_for_the_hole's_images_already_included_eV": 0.0}}, {"line": "F 1s", "atom": "F3", "which_is": "F in FN, bonded to N", "atoms_like_it_with_itself": 1, "bond_lengths_ang": {"N": [1.41]}, "height_over_the_clean_face's_outermost_heavy_atom_ang": 2.6, "binding_energy_eV": {"r²SCAN": 684.16, "RPBE": 684.26, "PBEsol": 684.3}, "shifts": [{"from": "free NF3's F bonded to N", "eV": {"r²SCAN": -5.78, "RPBE": -5.72, "PBEsol": -5.55}, "initial-state_part_in_r²SCAN_eV": -1.77, "final-state_part_in_r²SCAN_eV": -4.01}], "in_r²SCAN": {"bader_charge_without_and_with_the_hole_e": [-0.33, 0.12], "species'_gain_of_bader_electrons_with_the_hole": 0.76, "correction_for_the_hole's_images_already_included_eV": -0.04}}, {"line": "Cu 2p3/2", "atom": "Cu4", "which_is": "surface Cu bonded to 9 Cu, and to N of the species", "atoms_like_it_with_itself": 3, "bond_lengths_ang": {"Cu": "2.47 to 2.66", "species N": [1.89]}, "height_over_the_clean_face's_outermost_heavy_atom_ang": 0.0, "binding_energy_eV": {"r²SCAN": 932.7, "RPBE": 932.72, "PBEsol": 932.73}, "shifts": [{"from": "the substrate's own line", "eV": {"r²SCAN": -0.1, "RPBE": -0.09, "PBEsol": -0.08}, "initial-state_part_in_r²SCAN_eV": 0.07, "final-state_part_in_r²SCAN_eV": -0.17}], "in_r²SCAN": {"bader_charge_without_and_with_the_hole_e": [0.22, 0.69], "range_of_the_like_atoms'_initial-state_shifts_from_this_one_eV": [-0.03, 0.04], "correction_for_the_hole's_images_already_included_eV": 0.0}}, {"line": "Cu 2p3/2", "atom": "Cu5", "which_is": "surface Cu bonded to 9 Cu, and to F of the species", "atoms_like_it_with_itself": 6, "bond_lengths_ang": {"Cu": "2.46 to 2.62", "species F": [2.03]}, "height_over_the_clean_face's_outermost_heavy_atom_ang": 0.0, "binding_energy_eV": {"r²SCAN": 932.38, "RPBE": 932.37, "PBEsol": 932.37}, "shifts": [{"from": "the substrate's own line", "eV": {"r²SCAN": -0.43, "RPBE": -0.44, "PBEsol": -0.44}, "initial-state_part_in_r²SCAN_eV": -0.57, "final-state_part_in_r²SCAN_eV": 0.14}], "in_r²SCAN": {"bader_charge_without_and_with_the_hole_e": [0.21, 0.7], "range_of_the_like_atoms'_initial-state_shifts_from_this_one_eV": [-0.05, 0.07], "correction_for_the_hole's_images_already_included_eV": 0.0}}], "agreement_of_the_functionals": {"shifts_whose_sign_they_agree_on": 4, "shifts_whose_sign_they_disagree_on": 0, "other_shifts_within_0.1_eV_of_zero_in_one_or_more": 1, "their_mean_span": "0.19 eV, or 4% of the shifts' mean size"}, "clean_face's_top_atoms'_binding_energies_in_r²SCAN_eV": ["Cu bonded to 9 Cu, 0.0 Å deep: 932.48", "Cu bonded to 12 Cu, 2.0 Å deep: 932.77"], "structure": {"about": "In Å, with z along the outward normal. The atoms with lines are numbered, and the rest of the species and the slab's nearest atoms follow.", "cell_ang": [[10.07, 0.0, 0.0], [-5.035, 8.721, 0.0], [0.0, 0.0, 19.0]], "atoms": ["F1 0.00 0.00 0.00", "N2 3.80 0.66 -0.27", "F3 3.81 0.69 1.13", "Cu4 5.11 1.43 -1.40", "Cu5 0.06 1.43 -1.43", "F -2.43 2.79 -0.03", "Cu 3.81 -0.89 -1.35", "Cu 2.52 1.47 -1.38", "Cu -2.50 1.33 -1.43", "Cu -1.17 3.62 -1.41", "Cu -1.25 -0.84 -1.40", "Cu -3.77 3.62 -1.41", "Cu 1.31 -0.83 -1.41", "Cu 1.31 2.11 -3.45", "Cu 6.32 2.12 -3.44", "Cu -1.22 2.12 -3.46", "Cu 1.30 3.62 -1.47", "Cu 0.05 -0.06 -3.46", "Cu 3.82 2.11 -3.48", "Cu 3.80 3.61 -1.47", "Cu 5.06 -0.06 -3.47", "Cu 6.32 -0.82 -1.47", "Cu 2.55 -2.98 -1.48", "Cu -5.01 5.74 -1.47", "Cu 2.56 -0.06 -3.44", "Cu 0.02 4.29 -3.47", "Cu -4.98 4.29 -3.47", "Cu -2.47 -0.05 -3.45"]}, "run_times": ["the ground state of a slab in VASP, in PBEsol and then RPBE and then r²SCAN (68 atoms): 1,028 s on 16 vCPUs (AMD EPYC).", "a core hole of a slab in VASP, in PBEsol and then RPBE and then r²SCAN, 5 runs (68 atoms): 1,269 to 2,591 s each on 16 vCPUs (AMD EPYC)."]}